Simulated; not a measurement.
{"formula": "Ca2MgWO6", "space_group": "I4/m", "property": "refractive index and optical absorption", "method": {"name": "r²SCAN by independent particles, moved to HSE06's gap, without excitons, local fields, phonons or spin–orbit coupling", "program": "dft", "known_error": "In our tests on 54 crystals with direct gaps over 1.2 eV, it missed the refractive index measured below the gap by 3% on average, while Abbe numbers were about a quarter too high, and absorption near the edge was often only half the measured."}, "notes": ["If p, d or f levels of W form a band edge, spin–orbit coupling mixes them, which can brighten a weak or forbidden transition, though not one that parity forbids.", "The onsets share the error of HSE06's gap. In our tests on 35 oxides of early transition metals to which it gave over 4 eV, HSE06's gap was always wider than the measured one, mostly an edge of absorption, by 1.0 eV on average.", "Coordinates of k are in the reciprocal axes of the conventional cell.", "The remaining notes are on the crystal's structure and ground state.", "In a wide-gap oxide of Ti, V, Nb, Ta, Mo or W, the gap in r²SCAN is typically 0 to 15% below the measured edge of absorption, by our tests."], "values": {"refractive_index_at_long_wavelengths": 2.05, "electronic_permittivity": 4.22, "refractive_index_at_589_nm": 2.11, "refractive_index_at_589_nm_by_polarisation": {"across c": 2.11, "along c": 2.12}, "birefringence_at_long_wavelengths": 0.015, "birefringence_at_589_nm": 0.013, "abbe_number": 26, "onset_of_direct_absorption_at_1_per_μm_eV": 4.88, "onset_above_band_gap_eV": 0.17, "onset_of_direct_absorption_at_10_per_μm_eV": 5.05, "direct_absorption_at_589_nm_per_μm": 0, "efficiency_of_an_ideal_solar_cell_0.5_μm_thick_by_direct_absorption_percent": 0.0}, "structure": {"cell": {"a": 5.43, "c": 7.849}, "sites": [["Ca", "4d", 0, 0.5, 0.25], ["Mg", "2a", 0, 0, 0], ["W", "2b", 0, 0, 0.5], ["O", "4e", 0, 0, 0.2565], ["O", "8h", 0.1948, 0.3238, 0]], "relaxed_in": "r²SCAN", "starting_structure": "a calculated one from the Open Quantum Materials Database"}, "ground_state": {"method": "r²SCAN", "program": "dft", "energy_above_hull_meV_per_atom": 33, "magnetic_order": "none"}, "notes_on_the_results": {"notes": ["Every transition is moved up by 1.04 eV, which makes the least direct gap 4.72 eV, as in HSE06. That is also its band gap, to within 0.02 eV.", "The transition across r²SCAN's least direct gap, at the zone-boundary point k = (0.5, 0.5, 0), is forbidden or nearly so: its Kane energy 2|p|²/m is under 0.01 eV. The first transition at that point whose mean Kane energy is 1 eV or more lies 0.56 eV higher.", "The polarisations' onsets lie close together: their spread, from where one reaches 1 per μm to where all do, is 0.02 eV.", "Up to 12 eV, the mean ε₂, smoothed by 0.1 eV, has peaks of 8.6 at 5.7 eV, 4.5 at 9.5 eV and 5.0 at 11.6 eV.", "The remaining notes are on the crystal's structure and ground state.", "The crystal lies 33 meV per atom above another structure of this formula, a measured one (COD 2013468) in space group P2_1/c."]}, "run_times": {"this_property": ["HSE06 single point with band energies (10 atoms, 4×4×4 k-mesh, bands at 5 k-points): 20 s on 16 vCPUs (Intel Xeon).", "r²SCAN single point with independent-particle optics (10 atoms, 5×5×5 k-mesh, 83 bands, k·p interpolation between the k-points): 41 s on 4 vCPUs (Intel Xeon).", "r²SCAN single point with independent-particle optics (10 atoms, 5×5×5 k-mesh, 1 k-point for the optics, 32 empty bands): 12 s on 4 vCPUs (Intel Xeon).", "Together these used 8.9 vCPU-minutes."]}}